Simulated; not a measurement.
{"formula": "MgO", "crystal": "MgO", "space_group": "Fm-3m", "property": "how much a point defect lowers the lattice thermal conductivity", "of": {"defect": "Al between the atoms", "charge": 3, "unpaired_electrons": 0, "masses_amu": {"Al": 27.0}, "1e20_per_cm3_as_percent_of_the_atoms": 0.092}, "series": ["Defects between the atoms in MgO, at a charge of +3, as scatterers of heat", "Al between the atoms in MgO, at each charge, as a scatterer of heat", "Al between the atoms in different crystals, at a charge of +3, as a scatterer of heat"], "method": {"programs": "VASP 6.6.1 for the forces, phono3py 4.13 for three-phonon scattering and the Boltzmann equation, FourPhonon 1.3 for four-phonon scattering, and our own scripts for the sum over the three lowest branches, isotope scattering (by Tamura's formula), relaxations, force constants and T-matrix", "steps": ["The defect's spin and starting structure were taken from a separate search of ours in VASP, among several structures. By that search's energies in r²SCAN, set against HSE06's band edges, this is its stable charge for Fermi levels from 0 to 4.44 eV above the valence-band top, in a gap of 6.54 eV.", "It was relaxed in r²SCAN in supercells of 64 and 216 sites, and from r²SCAN's structure in HSE06 and in PBEsol in 64, each at that method's own lattice constants, in a uniform background charge. Since one k-point can distort a defect in the small supercell, r²SCAN relaxed it there with 4 symmetric ones, and the force that one alone then leaves was taken out of the other two methods' relaxations. Its distances and stretching constants are given for the large supercell in r²SCAN, and for the small one in the other two.", "In each of those, force constants were calculated for the guest and its first neighbours, and for any far-moved or spin-bearing atoms and their neighbours, by moves of ±0.02 Å, with symmetry used for equivalent atoms. HSE06 and PBEsol take the change from the small supercell to the large one from r²SCAN. Further out, to about 8 Å, the change in the force constants comes from the defect's strain and the pure crystal's third-order constants.", "Each phonon's rate of scattering is the T-matrix's, which holds to all orders for one defect in an endless crystal (after Mingo and others, 2010). It's averaged over the defect's orientations, multiplied by the concentration, and added to the phonon's other rates. A rate that is given for a frequency is a weighted mean over the phonons within about 12% of it, each scaled to it as the fourth power (or within about 20% and as the square, for the pure crystal's). So near a sharp resonance it can be far from the rate at that very frequency. Mass and bonds interfere, so their separate parts don't add up to the whole. A resonance here is a frequency at which one scattering channel's phase shift rises through an odd multiple of π/2, where that channel scatters as strongly as it can. It may be sharp or very broad, and is counted only if the shift goes on by at least 0.1π before it falls back. The shifts are found with the crystal's spectrum smoothed over about 0.2% of its highest frequency, so a resonance that needs a sharper feature of that spectrum, such as a flat band's edge, isn't counted. In 200 tests on coarser grids of frequencies and wavevectors, 96% gave the same result within 3%. In the others the lowest resonance moved by up to 60%, or was found on only one grid.", "The pure crystal was relaxed in each method, at 0 K and with no thermal expansion. HSE06's was relaxed in r²SCAN with the hybrid's change in the forces and stress added, as found in a supercell of 64 atoms.", "Its harmonic force constants come from moving each atom by ±0.02 Å, in r²SCAN in a supercell of 216 atoms. HSE06's and PBEsol's are those, plus the method's own difference from r²SCAN in 64 atoms. Each supercell has one k-point, away from Γ, and a cutoff of 420 eV. The dipoles' long-range part has VASP's Born charges in PBEsol, and the electronic permittivity in r²SCAN from our DFT code. It's multiplied by 1.01 in HSE06 and 0.92 in PBEsol, as fitted to their distant force constants.", "Its third- and fourth-order constants were fitted to the forces in small, randomly shaken supercells, in r²SCAN and in PBEsol. HSE06 has no fit of its own. It takes r²SCAN's, with the third order multiplied by 0.98, the ratio of the two methods' cubic forces in one shaken supercell.", "The conductivity is the lattice's alone, with three-phonon, four-phonon and natural isotope scattering, and is a mean over directions unless one is named. Relaxation times were summed over a mesh of 29,791 wavevectors, except in the three lowest branches, which our own script summed over 6,000 distinct ones that crowd towards Γ. There the three- and four-phonon rates are interpolated, with the three-phonon ones near Γ calculated on meshes two and four times as fine. For longer waves than were calculated, both are taken to fall as the square of the frequency. What the full solution of the Boltzmann equation adds to the relaxation times' result was taken from a mesh of 9,261 wavevectors, and the tunnelling between branches was added."], "known_error": "This method missed our pass mark against measurements at 300 K. For 11 impurities that give few free carriers, r²SCAN's added thermal resistivity is typically off by a factor of 1.6, either way, where the mark was 1.5. The worst three are off by 2.5 to 3, and the conductivity itself typically by 22%. Of 21 pairs of their samples that differ clearly, 15 are in the right order. A twelfth impurity gave no result. No oxide or interstitial is in that check. It's much worse for dopants that give free carriers. For five in Si, 3C-SiC and GaN, the measured added resistivity is typically four times r²SCAN's, and can be far more, probably because the carriers' own scattering is left out. So these values aren't those of a crystal with that many free carriers. The change in the force constants is cut off beyond the nearest atoms, in every method alike. Against r²SCAN's own forces for a frozen sound wave, on ten dopants, that put the bonds' part of the scattering off by about 10% in the middle of the acoustic band, and by a typical factor of 1.5 (2.7 at worst) at the lowest frequencies tested, either way. Against published calculations of 12 defects, r²SCAN's added resistivity is within 40% for nine. For three shallow dopants it's about two to four times smaller than theirs, which we haven't explained."}, "results": {"r²SCAN": {"mean_conductivity_at_300_K_without_free_carriers_W_per_m_K": {"pure": 50.4, "1e17 per cm³": 50.3, "1e18 per cm³": 49.8, "1e19 per cm³": 45.8, "1e20 per cm³": 27.8, "1e21 per cm³": 8.67}, "defects_per_cm3_that_lower_it_by": {"a tenth": 1.1e+19, "half": 1.3e+20}, "with_1e20_defects_per_cm3": {"fall_at_300_K_percent": 45, "added_thermal_resistivity_at_300_K_m_K_per_kW": 16, "conductivity_at_300_K_with_part_of_the_scattering_W_per_m_K": {"the change of the bonds alone, as if the guest had no mass": 27.9}, "other_conductivities_W_per_m_K": {"at 200 K": {"pure": 81.8, "with_defects": 34.8}, "at 400 K": {"pure": 36.0, "with_defects": 23.0}, "at 600 K": {"pure": 22.3, "with_defects": 16.6}, "with boundaries that limit free paths to 20 nm, at 300 K": {"pure": 19.7, "with_defects": 13.4}, "with boundaries that limit free paths to 100 nm, at 300 K": {"pure": 32.9, "with_defects": 19.0}, "with boundaries that limit free paths to 1000 nm, at 300 K": {"pure": 44.2, "with_defects": 23.7}}, "below_which_half_of_the_heat_is_carried_by_relaxation_times_at_300_K": {"frequency_THz": {"pure": 6.9}, "free_path_nm": {"pure": 33}}, "mean_scattering_rates_of_phonons_at_300_K_per_ns": {"2 THz": {"by_the_defects": 80, "by_their_bonds_alone": 79, "in_the_pure_crystal": 55}, "3 THz": {"by_the_defects": 370, "by_their_bonds_alone": 370, "in_the_pure_crystal": 140}, "4 THz": {"by_the_defects": 690, "by_their_bonds_alone": 400, "in_the_pure_crystal": 300}, "6 THz": {"by_the_defects": 290, "by_their_bonds_alone": 300, "in_the_pure_crystal": 330}, "8 THz": {"by_the_defects": 250, "by_their_bonds_alone": 250, "in_the_pure_crystal": 370}, "12 THz": {"by_the_defects": 330, "by_their_bonds_alone": 330, "in_the_pure_crystal": 540}}}, "lowest_resonance": {"frequency_THz": 4.0}, "the_guest's_neighbours": [{"to": "4 O", "distance_Å": 1.72, "stretching_constant_eV_per_Å2": 20.1}, {"to": "4 Mg", "distance_Å": 2.33, "stretching_constant_eV_per_Å2": 9.5}], "principal_stiffnesses_against_moving_that_atom_alone_eV_per_Å2": {"Al": [41.6, 41.6, 41.6]}}, "HSE06": {"mean_conductivity_at_300_K_without_free_carriers_W_per_m_K": {"pure": 51.2, "1e17 per cm³": 51.2, "1e18 per cm³": 50.7, "1e19 per cm³": 46.4, "1e20 per cm³": 27.6, "1e21 per cm³": 8.48}, "defects_per_cm3_that_lower_it_by": {"a tenth": 1.1e+19, "half": 1.2e+20}, "with_1e20_defects_per_cm3": {"fall_at_300_K_percent": 46, "added_thermal_resistivity_at_300_K_m_K_per_kW": 17, "conductivity_at_300_K_with_part_of_the_scattering_W_per_m_K": {"the change of the bonds alone, as if the guest had no mass": 27.8}, "other_conductivities_W_per_m_K": {"at 200 K": {"pure": 83.3, "with_defects": 34.3}, "at 400 K": {"pure": 36.7, "with_defects": 22.9}, "at 600 K": {"pure": 22.6, "with_defects": 16.6}, "with boundaries that limit free paths to 20 nm, at 300 K": {"pure": 19.8, "with_defects": 13.4}, "with boundaries that limit free paths to 100 nm, at 300 K": {"pure": 33.2, "with_defects": 18.8}, "with boundaries that limit free paths to 1000 nm, at 300 K": {"pure": 44.8, "with_defects": 23.5}}, "below_which_half_of_the_heat_is_carried_by_relaxation_times_at_300_K": {"frequency_THz": {"pure": 6.8}, "free_path_nm": {"pure": 34}}, "mean_scattering_rates_of_phonons_at_300_K_per_ns": {"2 THz": {"by_the_defects": 94, "by_their_bonds_alone": 94, "in_the_pure_crystal": 53}, "3 THz": {"by_the_defects": 400, "by_their_bonds_alone": 400, "in_the_pure_crystal": 130}, "4 THz": {"by_the_defects": 700, "by_their_bonds_alone": 430, "in_the_pure_crystal": 290}, "6 THz": {"by_the_defects": 280, "by_their_bonds_alone": 280, "in_the_pure_crystal": 330}, "8 THz": {"by_the_defects": 270, "by_their_bonds_alone": 270, "in_the_pure_crystal": 370}, "12 THz": {"by_the_defects": 340, "by_their_bonds_alone": 340, "in_the_pure_crystal": 540}}}, "lowest_resonance": {"frequency_THz": 3.9}, "the_guest's_neighbours": [{"to": "4 O", "distance_Å": 1.72, "stretching_constant_eV_per_Å2": 19.7}, {"to": "4 Mg", "distance_Å": 2.31, "stretching_constant_eV_per_Å2": 10.0}], "principal_stiffnesses_against_moving_that_atom_alone_eV_per_Å2": {"Al": [41.1, 41.1, 41.1]}}, "PBEsol": {"mean_conductivity_at_300_K_without_free_carriers_W_per_m_K": {"pure": 50.5, "1e17 per cm³": 50.5, "1e18 per cm³": 50.0, "1e19 per cm³": 45.6, "1e20 per cm³": 26.8, "1e21 per cm³": 7.97}, "defects_per_cm3_that_lower_it_by": {"a tenth": 1e+19, "half": 1.2e+20}, "with_1e20_defects_per_cm3": {"fall_at_300_K_percent": 47, "added_thermal_resistivity_at_300_K_m_K_per_kW": 18, "conductivity_at_300_K_with_part_of_the_scattering_W_per_m_K": {"the change of the bonds alone, as if the guest had no mass": 26.9}, "other_conductivities_W_per_m_K": {"at 200 K": {"pure": 81.1, "with_defects": 32.7}, "at 400 K": {"pure": 36.2, "with_defects": 22.3}, "at 600 K": {"pure": 22.3, "with_defects": 16.2}, "with boundaries that limit free paths to 20 nm, at 300 K": {"pure": 20.0, "with_defects": 13.4}, "with boundaries that limit free paths to 100 nm, at 300 K": {"pure": 33.5, "with_defects": 18.8}, "with boundaries that limit free paths to 1000 nm, at 300 K": {"pure": 44.8, "with_defects": 23.1}}, "below_which_half_of_the_heat_is_carried_by_relaxation_times_at_300_K": {"frequency_THz": {"pure": 6.9}, "free_path_nm": {"pure": 30}}, "mean_scattering_rates_of_phonons_at_300_K_per_ns": {"2 THz": {"by_the_defects": 110, "by_their_bonds_alone": 110, "in_the_pure_crystal": 55}, "3 THz": {"by_the_defects": 440, "by_their_bonds_alone": 430, "in_the_pure_crystal": 150}, "4 THz": {"by_the_defects": 650, "by_their_bonds_alone": 470, "in_the_pure_crystal": 290}, "6 THz": {"by_the_defects": 250, "by_their_bonds_alone": 250, "in_the_pure_crystal": 310}, "8 THz": {"by_the_defects": 270, "by_their_bonds_alone": 270, "in_the_pure_crystal": 350}, "12 THz": {"by_the_defects": 350, "by_their_bonds_alone": 350, "in_the_pure_crystal": 550}}}, "lowest_resonance": {"frequency_THz": 3.8}, "the_guest's_neighbours": [{"to": "4 O", "distance_Å": 1.73, "stretching_constant_eV_per_Å2": 18.6}, {"to": "4 Mg", "distance_Å": 2.32, "stretching_constant_eV_per_Å2": 9.7}], "principal_stiffnesses_against_moving_that_atom_alone_eV_per_Å2": {"Al": [38.8, 38.8, 38.8]}}}, "agreement": "At 300 K, 1e20 of these defects per cm³ lower the mean conductivity by 45% in r²SCAN, 46% in HSE06 and 47% in PBEsol. So the methods agree closely on the added resistivity, whose largest value is 1.09 times the smallest. The lowest resonance is at 4.0 THz in r²SCAN, 3.9 THz in HSE06 and 3.8 THz in PBEsol.", "structure": {"host": {"cell_in_Å": {"r²SCAN": {"a": 4.193}, "HSE06": {"a": 4.197}, "PBEsol": {"a": 4.208}}, "sites_in_r²SCAN": [["Mg", "4a", 0.0, 0.0, 0.0], ["O", "4b", 0.5, 0.5, 0.5]], "starting_structure": "a measured one from the Crystallography Open Database"}, "the_guest's_place_in_r²SCAN_as_fractions_of_the_cell": [0.25, 0.25, 0.75], "nearby_atoms_in_r²SCAN_in_Å_from_the_guest_with_x_along_a_and_y_in_the_plane_of_a_and_b": [["Al", 0.0, 0.0, 0.0], ["O", -0.99, 0.99, 0.99], ["O", 0.99, -0.99, 0.99], ["O", -0.99, -0.99, -0.99], ["O", 0.99, 0.99, -0.99], ["Mg", -1.35, -1.35, 1.35], ["Mg", 1.35, 1.35, 1.35], ["Mg", -1.35, 1.35, -1.35], ["Mg", 1.35, -1.35, -1.35]]}, "notes": {"on all the methods": ["These values are for this defect alone, spread at random, with no clusters or precipitates. The higher concentrations may be far more than the crystal can dissolve.", "A charged defect comes with free carriers or with other defects that balance its charge, and their own scattering is left out, as is any heat that carriers conduct. For a shallow dopant, the free carriers can scatter more than the dopant does.", "The charge's pull on the ions is included only within the supercell. In 16 tests in r²SCAN, carrying it on to 11 Å by Coulomb's law typically raised the added resistivity by about 10% (from −4 to +21%), so it's probably a little low here, unless other charges screen that pull. The rates at the lowest frequencies typically rose by half, and at most nearly threefold, while some others fell. In 56 more tests it moved the lowest resonance by over 10% in about a tenth, and at most by a factor of two.", "Spin–orbit coupling is left out.", "In r²SCAN, the added resistivity at 1e20 per cm³ changes by 0.51% without the finest mesh of wavevectors, by relaxation times.", "The pure crystal's own force constants and scattering rates were calculated once beforehand, in 138 core-hours, which the runs below leave out.", "VASP prints its BRMIX warning once in a charged cell's first, rough run, since that starts from neutral atoms' density. That one is harmless."]}, "run_times": ["r²SCAN relaxation in VASP, 2 runs (65 to 217 atoms): 723 to 772 s each on 32 vCPUs (AMD EPYC).", "r²SCAN relaxation in VASP (65 atoms): 38 s on 16 vCPUs (AMD EPYC).", "r²SCAN force constants in VASP (65 atoms): 709 s on 16 vCPUs (AMD EPYC).", "the change in the force constants, and the supercell's stability, 4 runs: 2 s each on 4 vCPUs (AMD EPYC, Intel Xeon).", "r²SCAN force constants in VASP, 2 runs (217 atoms): 2,316 to 3,117 s each on 32 vCPUs (AMD EPYC, Intel Xeon).", "the T-matrix, and the Boltzmann equation in phono3py, 3 runs: 279 to 514 s each on 16 vCPUs (AMD EPYC, Intel Xeon).", "the scattering's phase shifts, for any resonances, 3 runs: 86 to 116 s each on 16 vCPUs (AMD EPYC).", "HSE06 relaxation in VASP (65 atoms): 187 s on 16 vCPUs (AMD EPYC).", "HSE06 force constants in VASP (65 atoms): 1,623 s on 16 vCPUs (AMD EPYC).", "PBEsol relaxation in VASP (65 atoms): 44 s on 16 vCPUs (AMD EPYC).", "PBEsol force constants in VASP (65 atoms): 241 s on 16 vCPUs (AMD EPYC)."]}